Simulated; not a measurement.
{"formula": "CdP4", "space_group": "P2_1/c", "property": "doping limits", "method": {"name": "r²SCAN supercells of the charged native defects, at one k-point, corrected for their size, and set against HSE06's band edges", "program": "VASP 6.6.1, with our DFT code for the band edges and the permittivity, and pydefect 0.10.1 for the correction", "known_error": "Where two crystals' limits differed by 0.75 eV or more, the one with the lower value had reached the higher measured carrier density in 26 of 26 p-type pairs, mostly against three oxides, and 36 of 47 n-type ones, and in wide gaps the limits can be too hopeful by 0.7 eV or more."}, "notes": ["The limits are from vacancies of Cd and P; interstitial Cd and P; the antisites Cd on P and P on Cd. Net charges are in brackets, with any spin. The elements' usual charges are no guide here, so each is taken with its electrons paired at growing charges of both signs, up to one that is too great for it, and beyond 4 only as far as its ions' full charges lead. Unpaired electrons are tried where one of those states has a level for them. A listed state needn't be the defect's stable one anywhere in the gap, and at a high charge may include carriers that the host traps beside it. A defect that rebuilds its bonds in a way that wasn't calculated may cost less, which would make a limit too hopeful. The supercell has 50 atoms, and its images lie 10.0 Å apart. There, at one mean-value k-point, away from Γ, VASP relaxed 88 defect structures with PBEsol, and then, with r²SCAN, each defect's best at each charge that it held. A relaxation stops, often at its first step in the second functional, once it is predicted to gain under 4 meV more in the first or 8 meV in the second, and that gain is counted. One that runs out of steps may have up to 50 meV left. The size correction (after Kumagai and Oba) uses a static permittivity of 16 to 26 by axis.", "A limit is the Fermi level at which the first of these native defects costs nothing, and says nothing of whether a dopant dissolves or is shallow."], "structure": {"cell": {"a": 5.289, "b": 5.176, "c": 7.66, "beta": 99.41}, "sites": [["Cd", "2a", 0, 0, 0], ["P", "4e", 0.2623, 0.2104, 0.7519], ["P", "4e", 0.3995, 0.602, 0.1003]], "relaxed_in": "r²SCAN", "starting_structure": "a measured one from the Crystallography Open Database"}, "values": {"host_band_gap_eV": 1.03, "p_type_limit_above_valence_band_eV": -0.99, "n_type_limit_below_conduction_band_eV": 0.15, "growth_for_these_limits": "the best for each doping"}, "ground_state": {"method": "r²SCAN", "program": "our DFT code", "energy_above_hull_meV_per_atom": 0, "magnetic_order": "none"}, "repeats": [{"of": "the study of doping limits", "report": ["With r²SCAN, our DFT code recomputed the defects that set a limit in VASP, or come within 0.15 eV of that, on VASP's structures, with its own PAW files and elemental energies. The conditions of growth, the permittivity and HSE06's shift of the band edges weren't recomputed. Our DFT code's orbitals weren't examined, so VASP's runs decide which states count, and which of them move with a band edge. VASP's values are in brackets. Counted from its band edge into the gap, the p-type limit is −0.96 eV (−0.99) and the n-type limit is 0.14 eV (0.15)."], "run_times": {"this_calculation": ["Our DFT code, r²SCAN single point, 4 runs (1 k-point): from 16 s to 17 s (both of those: 51 atoms, charged cell) on 4 vCPUs (AMD EPYC), summing to 65 s.", "pydefect, finite-size charge corrections, 3 runs: 2 to 3 s each on 4 vCPUs (AMD EPYC), summing to 7 s.", "Together these used 4.8 vCPU-minutes."]}}], "notes_on_the_results": {"notes": ["Aligned by the mean electrostatic potential, HSE06's valence-band top lies 0.24 eV below r²SCAN's, and its conduction-band bottom 0.17 eV above r²SCAN's, whose gap is 0.62 eV with the supercell's settings. The chemical potentials are bounded by the crystal's competing phases, calculated in our DFT code with r²SCAN at 0 K. Any lower form of its own formula is ignored.", "p-type limit: −0.99 eV, counted from the valence-band top into the gap, and so inside the band. Only with the Fermi level there would interstitial Cd (2+) cost nothing. This is in the growth that favours p-type doping most, with chemical potentials, counted from the elements at 0 K, of −0.71 eV for Cd and 0.00 eV for P, in equilibrium with elemental P.", "In that growth, with the Fermi level at the valence-band top, the formation energies, in the order in which the donors would pin it, are 1.97 eV for interstitial Cd (2+), 2.98 eV for interstitial P (3+), 2.49 eV for interstitial P (2+, spin 1/2), 1.33 eV for the P vacancy (+), 1.54 eV for P on Cd (+), 1.92 eV for Cd on P (+), 1.98 eV for interstitial P (+) and 2.88 eV for interstitial Cd (+, spin 1/2). Where a defect costs more at a greater charge, by these energies it never takes that charge with the Fermi level in the gap. Interstitial Cd (2+) has 4 P at 2.47 to 2.98 Å and 1 Cd at 2.74 Å, and one Cd atom has moved 1.4 Å away from it.", "n-type limit: 0.15 eV, counted from the conduction-band bottom into the gap. With the Fermi level there, the Cd vacancy (2−) costs nothing. By HSE06's edges that is too near the edge to tell whether n-type doping is hindered. This is in the growth that favours n-type doping most, with chemical potentials, counted from the elements at 0 K, of −0.51 eV for Cd and −0.05 eV for P, in equilibrium with solid CdP₂ from the Materials Project.", "In that growth, with the Fermi level at the conduction-band bottom, the formation energies, in the order in which the acceptors would pin it, are −0.30 eV for the Cd vacancy (2−), 0.82 eV for the P vacancy (2−, spin 1/2), 1.27 eV for the P vacancy (3−), 0.43 eV for the P vacancy (−), 1.12 eV for Cd on P (2−, spin 1/2), 1.68 eV for Cd on P (3−), 1.72 eV for P on Cd (3−), 2.46 eV for P on Cd (4−, spin 1/2), 3.34 eV for P on Cd (5−), 1.93 eV for P on Cd (2−, spin 1/2), 1.01 eV for Cd on P (−), 3.42 eV for interstitial P (3−), 1.31 eV for P on Cd (−), 1.64 eV for interstitial P (−), 4.16 eV for interstitial Cd (2−) and 3.78 eV for interstitial Cd (−, spin 1/2). Where a defect costs more at a greater charge, by these energies it never takes that charge with the Fermi level in the gap. Around the Cd vacancy (2−), its 6 nearest P (at first 2.65 to 2.96 Å away) move about 0.1 Å inwards.", "The Cd vacancy (2+), the Cd vacancy (+), the P vacancy (3+), the P vacancy (2+), interstitial Cd (4+), interstitial Cd (3+), Cd on P (3+), Cd on P (2+), P on Cd (3+) and P on Cd (2+) are left out, since each doesn't hold that charge here, and takes electrons from the valence band or from distant atoms. The Cd vacancy (4−), the Cd vacancy (3−), interstitial Cd (4−), interstitial Cd (3−) and interstitial P (2−) are left out, since each doesn't hold that charge here, and gives electrons to the conduction band or to distant atoms. Whether a defect holds a charge was tested only in PBEsol or r²SCAN, so a state that is left out might be held with the Fermi level between r²SCAN's band edge and HSE06's. Both limits lie beyond r²SCAN's own band edges, so such a state could pin the Fermi level sooner. A hole or an electron in a wide orbital that is made of a band's own states is taken to move with that band's edge from r²SCAN to HSE06. The formation energies above include that change, which is 0.17 eV for interstitial Cd (+, spin 1/2), 0.48 eV for interstitial P (3+), 0.24 eV for interstitial P (2+, spin 1/2), 0.34 eV for the P vacancy (3−), 0.17 eV for the P vacancy (2−, spin 1/2), 0.34 eV for interstitial Cd (2−), 0.17 eV for interstitial Cd (−, spin 1/2), 0.34 eV for interstitial P (3−), 0.34 eV for Cd on P (3−), 0.34 eV for P on Cd (5−), 0.17 eV for P on Cd (2−, spin 1/2) and 0.17 eV for P on Cd (4−, spin 1/2). Far inside a band, a charge state that wasn't calculated can form first. So may one that the defect doesn't hold at the band's edge. Such a limit can therefore be too hopeful, by up to about 1 eV.", "The remaining notes are on the crystal's structure and ground state.", "At its size, the gap in r²SCAN is typically 20 to 40% too narrow, by our tests, and can be under half the real one."]}, "run_times": {"this_property": ["Our DFT code, r²SCAN single point (10 atoms, 48 k-points): 8 s on 4 vCPUs (AMD EPYC).", "Our DFT code, HSE06 single point with band energies (10 atoms, 72 k-points, bands at 5 k-points): 91 s on 16 vCPUs (AMD EPYC).", "Our DFT code, r²SCAN single point with band energies (10 atoms, 90 k-points, bands at 4 k-points): 10 s on 4 vCPUs (AMD EPYC).", "Our DFT code, r²SCAN DFPT Γ-point phonons, permittivity and Born charges with their ground state (10 atoms, 120 k-points, 486-point k-mesh for the density and further k-points of its own for the field's response): 78 s on 16 vCPUs (AMD EPYC).", "Our DFT code, r²SCAN DFPT Γ-point phonons with their ground state (10 atoms, 420 k-points): 64 s on 16 vCPUs (AMD EPYC).", "pydefect, finite-size charge corrections, 112 runs: 2 to 3 s each on 4 vCPUs, summing to 3.9 min.", "Its runs, timed or not, include those on the perfect crystal, and any on an element, but not those behind its hull of competing phases."]}}